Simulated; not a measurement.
{"formula": "LaFePdSi2", "space_group": "I-4m2", "property": "magnetic ground state among collinear orders", "method": {"name": "r²SCAN", "program": "dft", "known_error": "On metals of V to Ni other than oxides and halides in our tests, it told rightly whether a magnet has a net moment or is an antiferromagnet in 82 of 96, made strong magnets' net moments 14% too large on average, and gave moments to 13 of 22 that have no magnetic order. Its competing phases and elements may have used any of our builds. Put on one zero, their energies agreed within 0.13 meV per atom in nine of ten, but about one magnetic run in fifty ended in another state."}, "notes": ["The moments are spins alone, and a site's is that within a sphere whose radius is about 0.4 of its atom's shortest bond.", "r²SCAN puts the magnetic metals Cr, Fe and Co too low in energy beside many of their compounds, so one that has been made can seem unstable, most of all where that element is among its competing phases.", "Plain r²SCAN's moments in the antiferromagnetic metals that we tested were about right where the measured ones are large, but 1 to 2 μB too high where those are about 2 μB or less. Plain r²SCAN also gives moments, small or large, to many metals that have no magnetic order."], "caution": "Some of these results are doubtful; see the notes after them.", "values": {"magnetic_order": "antiferromagnetic", "kind_of_order_is_decided_in_this_method": true, "net_moment_μB_per_formula_unit": 0.0, "site_moments_μB": {"Fe": [2.71, -2.71]}, "list_of_orders": [{"order": "the ground state's order (spins opposed in all of the Fe–Fe pairs at 4.24 Å and half at 5.79 Å)", "energy_meV_per_magnetic_atom": -61}, {"order": "parallel spins", "energy_meV_per_magnetic_atom": 0}, {"order": "spins opposed in none of the Fe–Fe pairs at 4.24 Å and all at 5.79 Å", "energy_meV_per_magnetic_atom": 9.6}, {"order": "spins opposed in half of the Fe–Fe pairs at 4.24 Å and half at 5.79 Å", "energy_meV_per_magnetic_atom": 11.7}]}, "structure": {"cell": {"a": 4.214, "c": 10.034}, "sites": [["La", "2a", 0, 0, 0], ["Fe", "2c", 0, 0.5, 0.25], ["Pd", "2d", 0, 0.5, 0.75], ["Si", "4e", 0, 0, 0.3753]], "relaxed_in": "r²SCAN", "starting_structure": "a calculated one from the Open Quantum Materials Database"}, "ground_state": {"method": "r²SCAN", "program": "dft", "energy_above_hull_meV_per_atom": 49}, "notes_on_the_results": {"notes": ["By their coarse meshes of k-points, the list's energies can be several meV off.", "Spins are opposed in all of the Fe–Fe pairs at 4.21 Å and in half at 5.84 Å. The spins form alternating (110) layers, 3.0 Å apart.", "This is the lowest state found from five collinear starts. The list's distances and energies, per Fe, are from rougher runs with fewer k-points, on the structure relaxed from parallel spins. With the two compared states relaxed and with the full k-points, this state lies 77 meV per Fe below parallel spins. The list leaves out the state without moments, which lies at +563.", "In its magnetic order, a distortion strains the crystal by up to 0.4%, which is averaged out in the structure that is given."]}}